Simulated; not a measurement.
{"formula": "Rb2ZrF6", "space_group": "P-3m1", "property": "the optical frequencies, with the atoms that move in each", "method": {"name": "lattice dynamics at Γ, starting from the crystal as relaxed in HSE06", "program": "our DFT code", "run_in": "HSE06", "as_run": ["Our DFT code calculated the vibrations at Γ by perturbation theory in HSE06, for the relaxed crystal."], "in_general": "The harmonic frequencies at the zone centre of the primitive cell are calculated in the ground state's own method and magnetic order, for a metal or an insulator. They leave out the longitudinal shift, anharmonicity and the rest of the zone, so they can't show that a crystal is stable. Against 15 or more crystals' measurements, r²SCAN's and HSE06's highest frequency was typically 2 or 3% off, more if soft. Our DFT code gives the force constants, or VASP the forces on displaced atoms, from which our own scripts take them. The scripts impose the crystal's symmetry and the acoustic sum rule, and find the modes."}, "notes": ["Our DFT code calculated the vibrations at Γ by perturbation theory in HSE06, for the relaxed crystal."], "caution": "Some of these results are doubtful; see the notes after them.", "values": {"lowest_optical_vibration_at_Γ_in_cm⁻¹": -18, "highest_vibration_at_Γ_without_the_longitudinal_shift_in_cm⁻¹": 579}, "structure": {"cell": {"a": 6.211, "c": 4.875}, "sites": [["Rb", "2d", "1/3", "2/3", 0.3132], ["Zr", "1a", 0, 0, 0], ["F", "6i", 0.1564, 0.8436, 0.7742]], "relaxed_in": "HSE06", "starting_structure": "a measured one from the Crystallography Open Database"}, "notes_on_the_results": {"notes": ["Optical vibrations at Γ in cm⁻¹, each with the element that has the largest share of its kinetic energy: 18i (100% F), 60 (100% Rb), 64 (×2, 100% F), 65 (54% Rb), 71 (×2, 53% Rb), 74 (×2, 99% Rb), 137 (×2, 99% F), 142 (100% F), 172 (64% F), 218 (×2, 66% F), 230 (×2, 99% F), 247 (100% F), 458 (×2, 100% F), 484 (75% F), 494 (×2, 69% F), 579 (100% F). In a polar crystal these are the transverse frequencies.", "The lowest frequency is too near zero to tell whether the crystal would distort, since for such a vibration a real one under 29 cm⁻¹ can't be told from an imaginary one.", "With an imaginary vibration, no element's frequency in step with its copies is given, nor the root mean square of all."], "on_the_method": {"caveats": ["The lowest frequency is too near zero to tell whether the crystal would distort, since for such a vibration a real one under 29 cm⁻¹ can't be told from an imaginary one."]}}, "run_times": {"this_calculation": ["Our DFT code, HSE06 DFPT Γ-point phonons with their ground state (9 atoms, 80 k-points): 3.1 min on 32 vCPUs (AMD EPYC)."]}}